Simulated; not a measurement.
{"formula": "C12H44Cl12In2N6O4", "space_group": "P-1", "property": "Bader charges", "method": {"name": "r²SCAN+rVV10, with Bader's analysis of the density", "program": "our DFT code", "known_error": "In our tests on over 100 crystals, our DFT code's and VASP's mean charges of an element differed by 0.01 e in the median, and by about 0.3 e at most, in perchlorates, where our DFT code's match a calculation with all the electrons."}, "notes": ["Sites are numbered by element in the order of the structure's list, and are given only where an element's atoms differ by 0.05 e or more.", "A Bader charge is not an oxidation state: in a salt it's usually smaller, and in an alloy it also counts how the atoms share the space.", "Our own script averages the atoms' charges, and gives any maximum of the density on a bond between two like atoms of a non-metal or metalloid to those atoms.", "The remaining notes are on the crystal's structure and ground state.", "In a crystal of molecules, the gap in r²SCAN+rVV10 was typically 35 to 45% narrower than by G₀W₀ in our tests."], "values": {"mean_charges_e": {"N": -1.11, "H": 0.3, "In": 1.75, "C": 0.27, "O": -1.23, "Cl": -0.69}, "charges_of_unlike_sites_e": {"H1": 0.1, "H2": 0.09, "H3": 0.53, "H4": 0.1, "H5": 0.11, "H6": 0.5, "H7": 0.49, "H8": 0.61, "H9": 0.47, "H10": 0.6, "H11": 0.13, "H12": 0.48, "H13": 0.6, "H14": 0.12, "H15": 0.1, "H16": 0.08, "H17": 0.62, "H18": 0.09, "H19": 0.1, "H20": 0.1, "H21": 0.48, "H22": 0.09}, "mean_basin_volumes_Å3": {"N": 10.2, "H": 4.3, "In": 13.5, "C": 7.9, "O": 20.3, "Cl": 32.2}}, "structure": {"cell": {"a": 7.752, "b": 9.954, "c": 11.714, "alpha": 91.83, "beta": 90.42, "gamma": 72.49}, "sites": [["N", "2i", 0.0505, 0.1998, 0.1835], ["N", "2i", 0.3108, 0.5208, 0.4869], ["N", "2i", 0.3145, 0.9368, 0.2343], ["H", "2i", -0.0201, 0.0875, 0.3145], ["H", "2i", 0.0043, 0.0227, 0.1065], ["H", "2i", 0.0854, 0.7444, 0.8288], ["H", "2i", 0.0442, 0.2367, 0.3618], ["H", "2i", 0.0891, 0.1259, 0.0129], ["H", "2i", 0.1276, 0.2674, 0.1705], ["H", "2i", 0.1855, 0.5802, 0.4592], ["H", "2i", 0.2347, 0.4518, 0.1396], ["H", "2i", 0.2353, 0.8718, 0.2481], ["H", "2i", 0.3343, 0.5561, 0.8588], ["H", "2i", 0.2832, 0.0138, 0.4049], ["H", "2i", 0.2949, 0.4312, 0.5225], ["H", "2i", 0.3067, 0.3414, 0.0433], ["H", "2i", 0.2868, 0.6249, 0.6475], ["H", "2i", 0.3214, 0.8961, 0.057], ["H", "2i", 0.3658, 0.114, 0.3089], ["H", "2i", 0.4301, 0.6723, 0.856], ["H", "2i", 0.3929, 0.0426, 0.1032], ["H", "2i", 0.3801, 0.4151, 0.3282], ["H", "2i", 0.3777, 0.7021, 0.5367], ["H", "2i", 0.4461, 0.876, 0.2464], ["H", "2i", 0.4341, 0.5757, 0.3445], ["In", "2i", 0.1356, 0.2517, 0.7316], ["C", "2i", 0.0755, 0.1468, 0.3022], ["C", "2i", 0.1018, 0.0811, 0.0973], ["C", "2i", 0.2675, 0.0566, 0.32], ["C", "2i", 0.2923, 0.9877, 0.1151], ["C", "2i", 0.3786, 0.6035, 0.5749], ["C", "2i", 0.4346, 0.4792, 0.3866], ["O", "2i", 0.3152, 0.6546, 0.8419], ["O", "2i", 0.2974, 0.3516, 0.1267], ["Cl", "2i", 0.0132, 0.5036, 0.6702], ["Cl", "2i", 0.0674, 0.8218, 0.4093], ["Cl", "2i", 0.114, 0.6959, 0.1223], ["Cl", "2i", 0.2787, 0.0048, 0.7966], ["Cl", "2i", 0.3575, 0.3281, 0.8646], ["Cl", "2i", 0.3751, 0.2098, 0.5759]], "relaxed_in": "r²SCAN+rVV10", "starting_structure": "a measured one from the Crystallography Open Database"}, "ground_state": {"method": "r²SCAN+rVV10", "program": "our DFT code", "energy_above_hull_meV_per_atom": 84, "magnetic_order": "none"}, "notes_on_the_results": {"notes": ["The basins leave out 2% of the cell, where the density is under 0.001 electrons per bohr³."]}, "run_times": {"this_property": ["Our DFT code, r²SCAN+rVV10 single point with Bader charges (80 atoms, 60 k-points): 86 s on 16 vCPUs (Intel Xeon)."]}}